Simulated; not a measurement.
{"series": "The resistance of the Σ3 (77-5)/(-1 -1 11)[1-10] asymmetric tilt boundary in cubic conductors", "what_changes": "the conductor, and with it any crystal structure and the boundary's lowest form, such as which element lies on its plane", "about": "These values are gathered from the members' own records, and the series may have further members that aren't given here. A pair of members is compared in the methods that have both. The methods disagree on it if two put it in opposite orders, each by more than any stated margin, and it's otherwise too close to tell if one is within that margin. Signs are counted likewise. A percentage is null where the mean size is within the margin. Agreement between methods doesn't show that they're right.", "quantities": [{"quantity": "the specific resistance at 300 K, in fΩ m²", "methods_and_checks": [{"for": ["Cu (fcc)", "Ag (fcc)", "Al (fcc)", "Rh (fcc)"], "about": "Landauer transmission from plane-wave DFT, in r²SCAN, PBEsol and LAK (the meta-GGA of Lebeda, Aschebrock and Kümmel), across one flat, ordered boundary that r²SCAN relaxed from potentials' proposals. The resistance leaves out the perfect crystals' ballistic one. This method missed its lab check. As a share of what measured polycrystals show for each boundary crossed, which is itself uncertain by up to twofold, the median resistance of clean coincidence boundaries was about 90% in Al, 20% in Cu and 20% in Ni. Against less certain measurements it was about 50% in Au and 80% in Mo. Aluminium's coherent twin resisted 9 times as much as in its one measurement, in each of two programs. Earlier studies by this method missed too, as real boundaries in bulk metals resisted more than the calculated ones."}, {"for": ["Au (fcc)", "Ir (fcc)"], "about": "Landauer transmission from plane-wave DFT, in r²SCAN, PBEsol, LAK (the meta-GGA of Lebeda, Aschebrock and Kümmel) and PBEsol+SOC (with spin–orbit coupling), across one flat, ordered boundary that r²SCAN relaxed from potentials' proposals. The resistance leaves out the perfect crystals' ballistic one. This method missed its lab check. As a share of what measured polycrystals show for each boundary crossed, which is itself uncertain by up to twofold, the median resistance of clean coincidence boundaries was about 90% in Al, 20% in Cu and 20% in Ni. Against less certain measurements it was about 50% in Au and 80% in Mo. Aluminium's coherent twin resisted 9 times as much as in its one measurement, in each of two programs. Earlier studies by this method missed too, as real boundaries in bulk metals resisted more than the calculated ones."}, {"for": ["Pd (fcc)"], "about": "The resistance leaves out the perfect crystals' ballistic one. This method missed its lab check. As a share of what measured polycrystals show for each boundary crossed, which is itself uncertain by up to twofold, the median resistance of clean coincidence boundaries was about 90% in Al, 20% in Cu and 20% in Ni. Against less certain measurements it was about 50% in Au and 80% in Mo. Aluminium's coherent twin resisted 9 times as much as in its one measurement, in each of two programs. Earlier studies by this method missed too, as real boundaries in bulk metals resisted more than the calculated ones."}, {"for": ["Pt (fcc)"], "about": "The resistance leaves out the perfect crystals' ballistic one. This method missed its lab check. As a share of what measured polycrystals show for each boundary crossed, which is itself uncertain by up to twofold, the median resistance of clean coincidence boundaries was about 90% in Al, 20% in Cu and 20% in Ni. Against less certain measurements it was about 50% in Au and 80% in Mo. Aluminium's coherent twin resisted 9 times as much as in its one measurement, in each of two programs. Earlier studies by this method missed too, as real boundaries in bulk metals resisted more than the calculated ones."}, {"for": ["TiN (rock salt)"], "about": "Landauer transmission from plane-wave DFT, in r²SCAN, PBEsol and LAK (the meta-GGA of Lebeda, Aschebrock and Kümmel), across one flat, ordered boundary that r²SCAN relaxed from potentials' proposals. The resistance leaves out the perfect crystals' ballistic one. We found no usable measurement of the resistance of a boundary or fault in such a compound. On elemental metals' clean boundaries this method missed its lab check, as in earlier studies, since real polycrystals resisted up to several times as much."}], "members": [{"member": "Cu (fcc)", "note": "The bicrystal in which it was searched was distorted even in its grains' middles, so thicker grains may have another form.", "r²SCAN": 0.121, "PBEsol": 0.121, "LAK": 0.123}, {"member": "Ag (fcc)", "note": "The bicrystal in which it was searched was distorted even in its grains' middles, so thicker grains may have another form.", "r²SCAN": 0.114, "PBEsol": 0.125, "LAK": 0.108}, {"member": "Al (fcc)", "r²SCAN": 0.236, "PBEsol": 0.219, "LAK": 0.239}, {"member": "Au (fcc)", "r²SCAN": 0.212, "PBEsol": 0.224, "LAK": 0.199, "PBEsol+SOC": 0.243}, {"member": "Ir (fcc)", "note": "In PBEsol+SOC: the program didn't reach its target for the k-points. In the transmission's longer slab r²SCAN leaves a force of 0.14 eV/Å on a relaxed atom.", "r²SCAN": 0.487, "PBEsol": 0.479, "LAK": 0.505, "PBEsol+SOC": 0.519}, {"member": "Pd (fcc)"}, {"member": "Pt (fcc)"}, {"member": "Rh (fcc)", "r²SCAN": 0.345, "PBEsol": 0.352, "LAK": 0.333}, {"member": "TiN (rock salt)", "note": "In the transmission's longer slab r²SCAN leaves a force of 0.17 eV/Å on a relaxed atom.", "r²SCAN": 1.96, "PBEsol": 1.94, "LAK": 1.97}]}]}